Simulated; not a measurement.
{"material": "perovskite KTaO₃, as a (001) film at 0% biaxial strain", "wanted": "its permittivity, soft modes and gap, as a capacitor's dielectric", "series": ["perovskite KTaO₃, as a (001) film under biaxial strain: the strain changes", "perovskite KTaO₃, as a (hkl) film at 0% biaxial strain: the film's plane changes", "perovskite ATaO₃, as a (001) film at 0% biaxial strain: A changes", "perovskite KMO₃, as a (001) film at 0% biaxial strain: M changes"], "method": "Plane-wave PAW DFT in VASP 6.6.1 (a patched build, r10), at 0 K and without spin, in a neutral periodic cell, K₄Ta₄O₁₂. It has a cutoff of 600 eV, mostly the GW potentials, a correction for Pulay stress, and 16 k-points, moved a quarter of a step off Γ. The learned potential PET-MAD searched for distortions from 34 shaken starts, in 2 orientations, and PBEsol relaxed its lowest minimum. Each functional relaxed the atoms and the lattice itself, and went on downhill wherever a vibration at Γ was unstable, alone or with a strain, whose stiffness was taken from the learned potential. So only distortions with this cell's period were tried. The film is a bulk cell with no surfaces, which can stretch and shear out of its plane. Its strain is counted from the stress-free cell's lattice in the same functional, made cubic at its own volume, and is positive in tension. Force constants are by central differences: along all 57 directions in PBEsol, and along the soft and polar ones (15 in r²SCAN+rVV10 and 15 in the LDA) in the others, with PBEsol's between the rest. Optical permittivities and Born charges are by perturbation theory, which VASP doesn't have for meta-GGAs. So each permittivity that is labelled r²SCAN+rVV10 has that functional's structure and forces, but PBEsol's optical part and Born charges on that structure. For fields of 1 MV/cm, the atoms are relaxed at fixed strain under the field's forces on their zero-field Born charges, with the symmetry that the field leaves. Gaps are on a finer mesh through Γ. A hybrid's is for the r²SCAN+rVV10 structure, as PBEsol's gap there plus the hybrid's change from it on a coarse mesh. The dielectric-dependent hybrid is PBE0 with its share of exact exchange set to 1 over PBEsol's mean optical permittivity there.", "definitions": "Permittivities are relative and at fixed strain, for one domain with classical ions at 0 K, and have no part from moving walls, hopping defects or carriers. a, b and c are the conventional axes of the ideal perovskite structure, as this cell deforms them. Where it shears them, values along a, b and c are along the three perpendicular directions that lie nearest to them. A mean is a third of the trace. A numerical range is for every force constant being 0.1 eV/Å² stiffer or softer, and a permittivity is given as over a value where a direction that carries a dipole is too flat to resolve. The permittivity between two fields is the change in electric displacement over the change in field, each applied to the relaxed cell. An axis's soft mode is the lowest transverse vibration that gives at least a tenth of the ions' permittivity along it, or else the one that gives most. Where several give about a tenth, a slight change in the forces can change which that is. Even with no strain, a film's plane can split equal vibrations, and so their share. Vibrations within 5 per cm of each other count as one. A negative frequency is an imaginary one. A polar distortion is one that allows a polarisation which the ions on their ideal sites wouldn't, and may be only a dopant's off-centring. Shifts are from the nearest ideal sites, less the anions' mean shift. Their polarisation has no part from the electrons, and includes that of the atoms that move around a dopant or vacancy, which isn't ferroelectricity. Space groups hold within 0.012 Å, and coordinations are Hoppe's effective ones. A cell's framework is the bonds of the cations on Ta's sites, up to 1.3 times each one's mean length. The cell counts as its phase while it keeps most of the ideal framework's bonds, gains few others, and keeps roughly its shape, so it may be tilted, distorted, or rebuilt around a dopant.", "known_errors": ["Against measurements, where the first method is judged by marks that were set beforehand. In these checks alone, a cell with any polar distortion counts as having a 1/ε of 0, since none of the measured crystals is ferroelectric.", "1/ε of titanates and KTaO₃ at room temperature, in r²SCAN+rVV10, PBEsol and the LDA: 5 values are off by a mean 46%, 61% and 32%, or with signs −43%, −61% and −12% (mark 20%). That misses. Scored again afterwards, with each polar cell's own permittivity: 5 values are off by a mean 36%, 42% and 32%, or with signs −33%, −41% and −12%.", "1/ε of rutile, titanates and BaZrO₃ under 50 K, in r²SCAN+rVV10, PBEsol and the LDA: 6 values are off by a mean 32%, 49% and 31%, or with signs −27%, −49% and −2.7% (mark 20%). That misses.", "1/ε between undoped oxides or their axes, in r²SCAN+rVV10, PBEsol and the LDA: 20 changes are off by 23%, 24% and 26% of their mean size (mark 50%); the sign is right in 20, 20 and 20 of 20 (mark 80%). That passes. Scored again afterwards, with each polar cell's own permittivity: 20 changes are off by 24%, 26% and 26% of their mean size; the sign is right in 20, 19 and 20 of 20.", "Whether a crystal, alloy or strained film is ferroelectric when cold, in r²SCAN+rVV10, PBEsol and the LDA: it's right in 17, 15 and 17 of 19 (mark 80%). That passes.", "Anatase's soft mode under strain, with no measurement on strained rutile, in r²SCAN+rVV10, PBEsol and the LDA: 3 changes are off by 113%, 121% and 62% of their mean size (mark 50%); the sign is right in 3, 3 and 3 of 3 (mark 100%). That misses.", "SrTiO₃'s permittivity between ±1 MV/cm at room temperature, from a fit that is probably extrapolated, and which of two directions in rutile a field lowers more, in r²SCAN+rVV10, PBEsol and the LDA: 1 value is off by 39%, 54% and 17%, or with signs 39%, 54% and 17% (mark 30%); the sign is right in 1, 1 and 1 of 1 (mark 100%). That misses.", "Undoped oxides' soft modes at room temperature, in r²SCAN+rVV10, PBEsol and the LDA: 11 values are off by a mean 17%, 27% and 15%, or with signs −14%, −27% and −9% (mark 15%). That misses.", "Lattice constants from rutile to RuO₂, IrO₂ and SnO₂, in r²SCAN+rVV10, PBEsol and the LDA: 6 changes are off by 10%, 17% and 16% of their mean size (mark 20%); the sign is right in 6, 6 and 6 of 6 (mark 100%). That passes.", "Undoped oxides' lattice constants at room temperature, in r²SCAN+rVV10, PBEsol and the LDA: 12 values are off by a mean 0.2%, 0.3% and 1.2%, or with signs −0.2%, −0.3% and −1.2% (mark 0.5%). That passes.", "Undoped oxides' optical permittivity, which for the first method is PBEsol's on its structure, in r²SCAN+rVV10, PBEsol and the LDA: 7 values are off by a mean 15%, 16% and 15%, or with signs 15%, 16% and 15% (mark 10%). That misses.", "Undoped oxides' gaps, mostly optical ones, in HSE06, the dielectric-dependent hybrid, r²SCAN+rVV10, PBEsol and the LDA: 18 values are off by a mean 8%, 6%, 29%, 42% and 40%, or with signs −2.6%, 3.0%, −29%, −42% and −40% (mark 10%); 11 changes are off by 38%, 20%, 38%, 48% and 43% of their mean size (mark 50%); the sign is right in 10, 11, 10, 9 and 10 of 11 (mark 80%). That passes.", "A ferroelectric cell's permittivity is that of one frozen domain. So a dopant or strain that makes it more polar can lower it here, and yet raise it at room temperature, by bringing the Curie point nearer. No such permittivity has a check against measurements.", "A finer k-mesh moved a soft mode's force constant by up to 0.1 eV/Å² in rutile, anatase and SrTiO₃, which is about 3% of a permittivity of 100, and 30% of one of 1,000. Equivalent axes can differ by as much. Four cases were repeated whole on finer meshes, which moved their gaps by under 1%.", "In the first 63 repeats in Quantum ESPRESSO, with other potentials, PBEsol's 1/ε differed by a median 3%.", "The learned potential slightly favours polar forms. Of the first 135 cells that were searched again from another seed, two ended lower, by 1 and 4 meV per formula unit. "], "static_permittivity_along_a_b_c": {"r²SCAN+rVV10": [225, 225], "PBEsol": [336, 336], "LDA": [163, 163]}, "optical_permittivity_along_a_b_c": {"PBEsol on the r²SCAN+rVV10 structure": [5.46, 5.46, 5.46], "PBEsol": [5.47, 5.47, 5.47], "LDA": [5.48, 5.48, 5.48]}, "normal to the film": {"static_permittivity's_numerical_range": {"r²SCAN+rVV10": [204, 234], "PBEsol": [288, 356], "LDA": [149, 167]}}, "its_share_of_the_ions'_permittivity": {"r²SCAN+rVV10": [0.96, 0.96, 0.95], "PBEsol": [0.97, 0.97, 0.97], "LDA": [0.94, 0.94, 0.94]}, "the_cell's_lowest_and_highest_optical_vibration_per_cm": {"PBEsol": [56, 920]}, "gap_eV": {"r²SCAN+rVV10": 2.62, "PBEsol": 2.12, "LDA": 2.1, "HSE06": 3.58, "dielectric-dependent hybrid": 3.76}, "dielectric-dependent_hybrid's_share_of_exact_exchange": 0.183, "space_group": {"r²SCAN+rVV10": "Pm-3m", "PBEsol": "Pm-3m", "LDA": "Pm-3m"}, "a_b_c_A": {"r²SCAN+rVV10": [3.982, 3.982, 3.982], "PBEsol": [3.987, 3.987, 3.987], "LDA": [3.957, 3.957, 3.957]}, "angles_deg": {"r²SCAN+rVV10": [90.0, 90.0, 90.0], "PBEsol": [90.0, 90.0, 90.0], "LDA": [90.0, 90.0, 90.0]}, "volume_per_formula_unit_A3": {"r²SCAN+rVV10": 63.14, "PBEsol": 63.36, "LDA": 61.97}, "mean_polar_shift_of_Ta_along_a_b_c_A": {"r²SCAN+rVV10": [0.0, 0.0, 0.0], "PBEsol": [0.0, 0.0, 0.0], "LDA": [0.0, 0.0, 0.0]}, "mean_angle_at_the_anions_that_join_octahedra_deg": {"r²SCAN+rVV10": 180.0, "PBEsol": 180.0, "LDA": 180.0}, "as_a_film": {"normal_along_a_b_c": [0.0, 0.0, 1.0], "mean_stress_in_the_plane_GPa": {"r²SCAN+rVV10": 0.0, "PBEsol": 0.0, "LDA": 0.0}, "energy_over_the_stress-free_cell_meV_per_formula_unit": {"r²SCAN+rVV10": 0.0, "PBEsol": 0.0, "LDA": 0.0}}, "what_explains_them_in_r²SCAN+rVV10": {"by_element": {"K": {"mean_bond_A": 2.816, "shortest_bond_A": 2.816, "coordination": 12.0, "largest_shift_A": 0.0, "mean_PBEsol_born_charge_along_a_b_c_e": [1.15, 1.15, 1.15]}, "Ta": {"mean_bond_A": 1.991, "shortest_bond_A": 1.991, "coordination": 6.0, "largest_shift_A": 0.0, "mean_PBEsol_born_charge_along_a_b_c_e": [8.75, 8.75, 8.75]}, "O": {"largest_shift_A": 0.0, "mean_PBEsol_born_charge_along_a_b_c_e": [-3.3, -3.3, -3.3]}}, "framework's_bonds": {"ideal": 24, "lost": 0, "new": 0}, "valence_edge": {"over_the_mean_potential_at_the_oxygen_cores_eV": 122.25, "elements'_shares": {"O": 1.0}}, "conduction_edge": {"over_the_mean_potential_at_the_oxygen_cores_eV": 124.87, "elements'_shares": {"Ta": 0.94}}}, "changes": {"from": "perovskite KTaO₃, stress-free", "1000 over the mean static permittivity": {"r²SCAN+rVV10": 0.0, "PBEsol": 0.0, "LDA": 0.0, "methods_agree_on_the_sign": "too close to tell"}, "the gap, in eV": {"r²SCAN+rVV10": 0.0, "PBEsol": 0.0, "LDA": 0.0, "HSE06": 0.0, "dielectric-dependent hybrid": 0.0, "methods_agree_on_the_sign": "too close to tell"}}, "r²SCAN+rVV10_structure": {"cell_A": [[3.982, 3.982, 0.0], [3.982, -3.982, 0.0], [0.0, 0.0, -7.964]], "fractional_positions": {"K": "0.0000 0.0000 0.5000; 0.0000 0.0000 0.0000; 0.5000 0.5000 0.5000; 0.5000 0.5000 0.0000", "Ta": "0.0000 0.5000 0.7500; 0.0000 0.5000 0.2500; 0.5000 0.0000 0.7500; 0.5000 0.0000 0.2500", "O": "0.0000 0.5000 0.5000; 0.0000 0.5000 0.0000; 0.2500 0.2500 0.7500; 0.5000 0.0000 0.5000; 0.2500 0.2500 0.2500; 0.5000 0.0000 0.0000; 0.2500 0.7500 0.7500; 0.2500 0.7500 0.2500; 0.7500 0.2500 0.7500; 0.7500 0.7500 0.7500; 0.7500 0.2500 0.2500; 0.7500 0.7500 0.2500"}}, "run_times": ["a search with the learned potential PET-MAD, 2 runs (20 atoms): 77 to 94 s each on 16 vCPUs (AMD EPYC, Intel Xeon).", "PBEsol relaxation in VASP, 4 runs (20 atoms): 176 to 516 s each on 16 vCPUs (AMD EPYC).", "PBEsol forces on displaced atoms in VASP, 2 runs (20 atoms): 342 to 520 s each on 16 vCPUs (AMD EPYC).", "r²SCAN+rVV10 relaxation in VASP, 2 runs (20 atoms): 527 to 1,181 s each on 16 vCPUs (AMD EPYC, Intel Xeon).", "PBEsol permittivity and Born charges by perturbation theory in VASP, 3 runs (20 atoms): 419 to 509 s each on 16 vCPUs (AMD EPYC, Intel Xeon).", "r²SCAN+rVV10 forces on displaced atoms in VASP, 4 runs (20 atoms): 503 to 691 s each on 16 vCPUs (AMD EPYC, Intel Xeon).", "r²SCAN+rVV10 relaxation under constant forces in VASP (20 atoms): 667 s on 16 vCPUs (AMD EPYC).", "r²SCAN+rVV10 levels on a fine mesh in VASP (20 atoms): 313 s on 16 vCPUs (AMD EPYC).", "PBEsol relaxation under constant forces in VASP (20 atoms): 248 s on 16 vCPUs (AMD EPYC).", "PBEsol levels on a fine mesh in VASP, 3 runs (20 atoms): 112 to 189 s each on 16 vCPUs (AMD EPYC, Intel Xeon).", "LDA relaxation in VASP, 2 runs (20 atoms): 279 to 594 s each on 16 vCPUs (AMD EPYC).", "LDA forces on displaced atoms in VASP, 3 runs (20 atoms): 144 to 395 s each on 16 vCPUs (AMD EPYC).", "LDA permittivity and Born charges by perturbation theory in VASP (20 atoms): 512 s on 16 vCPUs (AMD EPYC).", "LDA relaxation under constant forces in VASP (20 atoms): 158 s on 16 vCPUs (AMD EPYC).", "LDA levels on a fine mesh in VASP (20 atoms): 200 s on 16 vCPUs (AMD EPYC).", "HSE06 single point in VASP, 2 runs (20 atoms): 420 to 467 s each on 32 vCPUs (AMD EPYC, Intel Xeon).", "dielectric-dependent hybrid single point in VASP (20 atoms): 501 s on 32 vCPUs (AMD EPYC)."]}